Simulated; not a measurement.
{"series": "Core levels after adsorption of SiMe2Cl2 on Ru(0001)", "what_changes": "how the surface is ended", "about": "These values are gathered from the members' own records, and the series may have further members that aren't given here. A pair of members is compared in the methods that have both. The methods disagree on it if two put it in opposite orders, each by more than any stated margin, and it's otherwise too close to tell if one is within that margin. Signs are counted likewise. A percentage is null where the mean size is within the margin. Agreement between methods doesn't show that they're right.", "quantities": [{"quantity": "Si 2p3/2 binding energy from the Fermi level, in eV", "methods_and_checks": ["Plane-wave PAW DFT in VASP 6.6.1, as the difference of total energies with and without a core hole, corrected on a surface for the hole's periodic images. Each functional takes the same structure, which r²SCAN+rVV10 in our DFT code relaxed, mostly from a learned potential's proposal. Each element's binding energies are tied to one measured line, so the functionals' agreement on their size shows little, and it's their changes between members that test them. The runs have a frozen core, and on our test molecules r²SCAN's 2p shifts of Al, Si, P and S were on average 6 to 7% larger than all-electron PySCF's, by up to 0.6 eV, and some metals' were off by as large a share or more. A small shift whose initial- and final-state parts nearly cancel can be off by a larger one. A member with unlike atoms of an element gives the sort that its note names. Unless the quantity names an element, that atom can be of another element from one member to the next, as the one that binds comes first. Outside metals each face has its own zero, its vacuum level, so a change of binding energy between faces includes that of their potentials, and spectra wouldn't show it as it stands. Members can differ in their site and coverage, and their own records have the known errors."], "members": [{"member": "bare Ru(0001)", "note": "2p3/2 of Si in SiMe2Cl2, bonded to 2 C and 2 Cl; its sort is unchecked against measurements", "r²SCAN": 102.32, "RPBE": 102.13, "PBEsol": 102.06}, {"member": "Ru(0001), with a quarter layer of O in hcp hollows (2×2)", "note": "2p3/2 of Si in SiMe2Cl2, bonded to 2 C and 2 Cl; its sort is unchecked against measurements", "r²SCAN": 101.98, "RPBE": 101.87, "PBEsol": 101.78}], "agreement": {"margin": 0.1, "all methods": {"on_each_member's_sign": {"agree": 2, "disagree": 0}, "on_each_pair's_order": {"agree": 1, "disagree": 0}}, "RPBE against r²SCAN": {"on_each_member's_sign": {"agree": 2, "disagree": 0}, "on_each_pair's_order": {"agree": 1, "disagree": 0}, "mean_difference": -0.15, "mean_absolute_difference_as_percent_of_the_mean_size": 0.1, "mean_absolute_difference_in_changes_between_members_as_percent_of_their_mean_size": 23.5}, "PBEsol against r²SCAN": {"on_each_member's_sign": {"agree": 2, "disagree": 0}, "on_each_pair's_order": {"agree": 1, "disagree": 0}, "mean_difference": -0.23, "mean_absolute_difference_as_percent_of_the_mean_size": 0.2, "mean_absolute_difference_in_changes_between_members_as_percent_of_their_mean_size": 17.6}}}, {"quantity": "shift from free SiMe2Cl2's Si bonded to 2 C and 2 Cl, in eV", "methods_and_checks": ["Plane-wave PAW DFT in VASP 6.6.1, as the difference of total energies with and without a core hole, corrected on a surface for the hole's periodic images. Each functional takes the same structure, which r²SCAN+rVV10 in our DFT code relaxed, mostly from a learned potential's proposal. Each element's binding energies are tied to one measured line, so the functionals' agreement on their size shows little, and it's their changes between members that test them. The runs have a frozen core, and on our test molecules r²SCAN's 2p shifts of Al, Si, P and S were on average 6 to 7% larger than all-electron PySCF's, by up to 0.6 eV, and some metals' were off by as large a share or more. A small shift whose initial- and final-state parts nearly cancel can be off by a larger one. A member with unlike atoms of an element gives the sort that its note names. Unless the quantity names an element, that atom can be of another element from one member to the next, as the one that binds comes first. Outside metals each face has its own zero, its vacuum level, so a change of binding energy between faces includes that of their potentials, and spectra wouldn't show it as it stands. Members can differ in their site and coverage, and their own records have the known errors."], "members": [{"member": "bare Ru(0001)", "note": "2p3/2 of Si in SiMe2Cl2, bonded to 2 C and 2 Cl; counted from free SiMe2Cl2's Si bonded to 2 C and 2 Cl; its sort is unchecked against measurements", "r²SCAN": -0.69, "RPBE": -0.9, "PBEsol": -0.75}, {"member": "Ru(0001), with a quarter layer of O in hcp hollows (2×2)", "note": "2p3/2 of Si in SiMe2Cl2, bonded to 2 C and 2 Cl; counted from free SiMe2Cl2's Si bonded to 2 C and 2 Cl; its sort is unchecked against measurements", "r²SCAN": -0.88, "RPBE": -1.0, "PBEsol": -0.9}], "agreement": {"margin": 0.1, "all methods": {"on_each_member's_sign": {"agree": 2, "disagree": 0}, "on_each_pair's_order": {"agree": 0, "disagree": 0, "too_close_to_tell": 1}}, "RPBE against r²SCAN": {"on_each_member's_sign": {"agree": 2, "disagree": 0}, "on_each_pair's_order": {"agree": 0, "disagree": 0, "too_close_to_tell": 1}, "mean_difference": -0.165, "mean_absolute_difference_as_percent_of_the_mean_size": 21.0, "mean_absolute_difference_in_changes_between_members_as_percent_of_their_mean_size": 47.4}, "PBEsol against r²SCAN": {"on_each_member's_sign": {"agree": 2, "disagree": 0}, "on_each_pair's_order": {"agree": 1, "disagree": 0}, "mean_difference": -0.04, "mean_absolute_difference_as_percent_of_the_mean_size": 5.1, "mean_absolute_difference_in_changes_between_members_as_percent_of_their_mean_size": 21.1}}}, {"quantity": "Cl 2p3/2 binding energy from the Fermi level, in eV", "methods_and_checks": ["Plane-wave PAW DFT in VASP 6.6.1, as the difference of total energies with and without a core hole, corrected on a surface for the hole's periodic images. Each functional takes the same structure, which r²SCAN+rVV10 in our DFT code relaxed, mostly from a learned potential's proposal. Each element's binding energies are tied to one measured line, so the functionals' agreement on their size shows little, and it's their changes between members that test them. The runs have a frozen core, and on our test molecules r²SCAN's 2p shifts of Al, Si, P and S were on average 6 to 7% larger than all-electron PySCF's, by up to 0.6 eV, and some metals' were off by as large a share or more. A small shift whose initial- and final-state parts nearly cancel can be off by a larger one. A member with unlike atoms of an element gives the sort that its note names. Unless the quantity names an element, that atom can be of another element from one member to the next, as the one that binds comes first. Outside metals each face has its own zero, its vacuum level, so a change of binding energy between faces includes that of their potentials, and spectra wouldn't show it as it stands. Members can differ in their site and coverage, and their own records have the known errors."], "members": [{"member": "bare Ru(0001)", "note": "2p3/2 of Cl in SiMe2Cl2, bonded to Si, and to Ru of the surface; its sort is unchecked against measurements", "r²SCAN": 200.37, "RPBE": 200.29, "PBEsol": 200.2}, {"member": "Ru(0001), with a quarter layer of O in hcp hollows (2×2)", "note": "2p3/2 of Cl in SiMe2Cl2, bonded to Si, and to Ru of the surface; its sort is unchecked against measurements", "r²SCAN": 199.7, "RPBE": 199.69, "PBEsol": 199.62}], "agreement": {"margin": 0.1, "all methods": {"on_each_member's_sign": {"agree": 2, "disagree": 0}, "on_each_pair's_order": {"agree": 1, "disagree": 0}}, "RPBE against r²SCAN": {"on_each_member's_sign": {"agree": 2, "disagree": 0}, "on_each_pair's_order": {"agree": 1, "disagree": 0}, "mean_difference": -0.045, "mean_absolute_difference_as_percent_of_the_mean_size": 0.0, "mean_absolute_difference_in_changes_between_members_as_percent_of_their_mean_size": 10.4}, "PBEsol against r²SCAN": {"on_each_member's_sign": {"agree": 2, "disagree": 0}, "on_each_pair's_order": {"agree": 1, "disagree": 0}, "mean_difference": -0.125, "mean_absolute_difference_as_percent_of_the_mean_size": 0.1, "mean_absolute_difference_in_changes_between_members_as_percent_of_their_mean_size": 13.4}}}, {"quantity": "shift from free SiMe2Cl2's Cl bonded to Si, in eV", "methods_and_checks": ["Plane-wave PAW DFT in VASP 6.6.1, as the difference of total energies with and without a core hole, corrected on a surface for the hole's periodic images. Each functional takes the same structure, which r²SCAN+rVV10 in our DFT code relaxed, mostly from a learned potential's proposal. Each element's binding energies are tied to one measured line, so the functionals' agreement on their size shows little, and it's their changes between members that test them. The runs have a frozen core, and on our test molecules r²SCAN's 2p shifts of Al, Si, P and S were on average 6 to 7% larger than all-electron PySCF's, by up to 0.6 eV, and some metals' were off by as large a share or more. A small shift whose initial- and final-state parts nearly cancel can be off by a larger one. A member with unlike atoms of an element gives the sort that its note names. Unless the quantity names an element, that atom can be of another element from one member to the next, as the one that binds comes first. Outside metals each face has its own zero, its vacuum level, so a change of binding energy between faces includes that of their potentials, and spectra wouldn't show it as it stands. Members can differ in their site and coverage, and their own records have the known errors."], "members": [{"member": "bare Ru(0001)", "note": "2p3/2 of Cl in SiMe2Cl2, bonded to Si, and to Ru of the surface; counted from free SiMe2Cl2's Cl bonded to Si; its sort is unchecked against measurements", "r²SCAN": -0.41, "RPBE": -0.59, "PBEsol": -0.44}, {"member": "Ru(0001), with a quarter layer of O in hcp hollows (2×2)", "note": "2p3/2 of Cl in SiMe2Cl2, bonded to Si, and to Ru of the surface; counted from free SiMe2Cl2's Cl bonded to Si; its sort is unchecked against measurements", "r²SCAN": -0.91, "RPBE": -1.03, "PBEsol": -0.89}], "agreement": {"margin": 0.1, "all methods": {"on_each_member's_sign": {"agree": 2, "disagree": 0}, "on_each_pair's_order": {"agree": 1, "disagree": 0}}, "RPBE against r²SCAN": {"on_each_member's_sign": {"agree": 2, "disagree": 0}, "on_each_pair's_order": {"agree": 1, "disagree": 0}, "mean_difference": -0.15, "mean_absolute_difference_as_percent_of_the_mean_size": 22.7, "mean_absolute_difference_in_changes_between_members_as_percent_of_their_mean_size": 12.0}, "PBEsol against r²SCAN": {"on_each_member's_sign": {"agree": 2, "disagree": 0}, "on_each_pair's_order": {"agree": 1, "disagree": 0}, "mean_difference": -0.005, "mean_absolute_difference_as_percent_of_the_mean_size": 3.8, "mean_absolute_difference_in_changes_between_members_as_percent_of_their_mean_size": 10.0}}}, {"quantity": "C 1s binding energy from the Fermi level, in eV", "methods_and_checks": ["Plane-wave PAW DFT in VASP 6.6.1, as the difference of total energies with and without a core hole, corrected on a surface for the hole's periodic images. Each functional takes the same structure, which r²SCAN+rVV10 in our DFT code relaxed, mostly from a learned potential's proposal. Each element's binding energies are tied to one measured line, so the functionals' agreement on their size shows little, and it's their changes between members that test them. The runs have a frozen core, and on our test molecules r²SCAN's 2p shifts of Al, Si, P and S were on average 6 to 7% larger than all-electron PySCF's, by up to 0.6 eV, and some metals' were off by as large a share or more. A small shift whose initial- and final-state parts nearly cancel can be off by a larger one. A member with unlike atoms of an element gives the sort that its note names. Unless the quantity names an element, that atom can be of another element from one member to the next, as the one that binds comes first. Outside metals each face has its own zero, its vacuum level, so a change of binding energy between faces includes that of their potentials, and spectra wouldn't show it as it stands. Members can differ in their site and coverage, and their own records have the known errors."], "members": [{"member": "bare Ru(0001)", "note": "1s of C in SiMe2Cl2, bonded to 3 H and Si; its own record has a doubt; its sort is unchecked against measurements. With a hole in every cell the work function is under 2 eV, so the species probably draws too many electrons.", "r²SCAN": 284.76, "RPBE": 284.74, "PBEsol": 284.64}, {"member": "Ru(0001), with a quarter layer of O in hcp hollows (2×2)", "note": "1s of C in SiMe2Cl2, bonded to 3 H and Si; its sort is unchecked against measurements", "r²SCAN": 284.4, "RPBE": 284.49, "PBEsol": 284.35}], "agreement": {"margin": 0.1, "all methods": {"on_each_member's_sign": {"agree": 2, "disagree": 0}, "on_each_pair's_order": {"agree": 1, "disagree": 0}}, "RPBE against r²SCAN": {"on_each_member's_sign": {"agree": 2, "disagree": 0}, "on_each_pair's_order": {"agree": 1, "disagree": 0}, "mean_difference": 0.035, "mean_absolute_difference_as_percent_of_the_mean_size": 0.0, "mean_absolute_difference_in_changes_between_members_as_percent_of_their_mean_size": 30.6}, "PBEsol against r²SCAN": {"on_each_member's_sign": {"agree": 2, "disagree": 0}, "on_each_pair's_order": {"agree": 1, "disagree": 0}, "mean_difference": -0.085, "mean_absolute_difference_as_percent_of_the_mean_size": 0.0, "mean_absolute_difference_in_changes_between_members_as_percent_of_their_mean_size": 19.4}}}, {"quantity": "shift from free SiMe2Cl2's C bonded to 3 H and Si, in eV", "methods_and_checks": ["Plane-wave PAW DFT in VASP 6.6.1, as the difference of total energies with and without a core hole, corrected on a surface for the hole's periodic images. Each functional takes the same structure, which r²SCAN+rVV10 in our DFT code relaxed, mostly from a learned potential's proposal. Each element's binding energies are tied to one measured line, so the functionals' agreement on their size shows little, and it's their changes between members that test them. The runs have a frozen core, and on our test molecules r²SCAN's 2p shifts of Al, Si, P and S were on average 6 to 7% larger than all-electron PySCF's, by up to 0.6 eV, and some metals' were off by as large a share or more. A small shift whose initial- and final-state parts nearly cancel can be off by a larger one. A member with unlike atoms of an element gives the sort that its note names. Unless the quantity names an element, that atom can be of another element from one member to the next, as the one that binds comes first. Outside metals each face has its own zero, its vacuum level, so a change of binding energy between faces includes that of their potentials, and spectra wouldn't show it as it stands. Members can differ in their site and coverage, and their own records have the known errors."], "members": [{"member": "bare Ru(0001)", "note": "1s of C in SiMe2Cl2, bonded to 3 H and Si; counted from free SiMe2Cl2's C bonded to 3 H and Si; its own record has a doubt; its sort is unchecked against measurements. With a hole in every cell the work function is under 2 eV, so the species probably draws too many electrons.", "r²SCAN": -0.72, "RPBE": -0.87, "PBEsol": -0.75}, {"member": "Ru(0001), with a quarter layer of O in hcp hollows (2×2)", "note": "1s of C in SiMe2Cl2, bonded to 3 H and Si; counted from free SiMe2Cl2's C bonded to 3 H and Si; its sort is unchecked against measurements", "r²SCAN": -0.91, "RPBE": -0.97, "PBEsol": -0.92}], "agreement": {"margin": 0.1, "all methods": {"on_each_member's_sign": {"agree": 2, "disagree": 0}, "on_each_pair's_order": {"agree": 0, "disagree": 0, "too_close_to_tell": 1}}, "RPBE against r²SCAN": {"on_each_member's_sign": {"agree": 2, "disagree": 0}, "on_each_pair's_order": {"agree": 0, "disagree": 0, "too_close_to_tell": 1}, "mean_difference": -0.105, "mean_absolute_difference_as_percent_of_the_mean_size": 12.9, "mean_absolute_difference_in_changes_between_members_as_percent_of_their_mean_size": 47.4}, "PBEsol against r²SCAN": {"on_each_member's_sign": {"agree": 2, "disagree": 0}, "on_each_pair's_order": {"agree": 1, "disagree": 0}, "mean_difference": -0.02, "mean_absolute_difference_as_percent_of_the_mean_size": 2.5, "mean_absolute_difference_in_changes_between_members_as_percent_of_their_mean_size": 10.5}}}, {"quantity": "shift from the substrate's own line, of a surface atom that the species has changed, in eV", "methods_and_checks": ["Plane-wave PAW DFT in VASP 6.6.1, as the difference of total energies with and without a core hole, corrected on a surface for the hole's periodic images. Each functional takes the same structure, which r²SCAN+rVV10 in our DFT code relaxed, mostly from a learned potential's proposal. Each element's binding energies are tied to one measured line, so the functionals' agreement on their size shows little, and it's their changes between members that test them. The runs have a frozen core, and on our test molecules r²SCAN's 2p shifts of Al, Si, P and S were on average 6 to 7% larger than all-electron PySCF's, by up to 0.6 eV, and some metals' were off by as large a share or more. A small shift whose initial- and final-state parts nearly cancel can be off by a larger one. A member with unlike atoms of an element gives the sort that its note names. Unless the quantity names an element, that atom can be of another element from one member to the next, as the one that binds comes first. Outside metals each face has its own zero, its vacuum level, so a change of binding energy between faces includes that of their potentials, and spectra wouldn't show it as it stands. Members can differ in their site and coverage, and their own records have the known errors."], "members": [{"member": "bare Ru(0001)", "note": "3d5/2 of surface Ru bonded to 9 Ru, and to Cl of the species; its sort is unchecked against measurements", "r²SCAN": -0.31, "RPBE": -0.3, "PBEsol": -0.26}, {"member": "Ru(0001), with a quarter layer of O in hcp hollows (2×2)", "note": "3d5/2 of surface Ru bonded to 9 Ru, and to Cl of the species; its sort is unchecked against measurements", "r²SCAN": -0.4, "RPBE": -0.37, "PBEsol": -0.34}], "agreement": {"margin": 0.1, "all methods": {"on_each_member's_sign": {"agree": 2, "disagree": 0}, "on_each_pair's_order": {"agree": 0, "disagree": 0, "too_close_to_tell": 1}}, "RPBE against r²SCAN": {"on_each_member's_sign": {"agree": 2, "disagree": 0}, "on_each_pair's_order": {"agree": 0, "disagree": 0, "too_close_to_tell": 1}, "mean_difference": 0.02, "mean_absolute_difference_as_percent_of_the_mean_size": 5.6, "mean_absolute_difference_in_changes_between_members_as_percent_of_their_mean_size": null}, "PBEsol against r²SCAN": {"on_each_member's_sign": {"agree": 2, "disagree": 0}, "on_each_pair's_order": {"agree": 0, "disagree": 0, "too_close_to_tell": 1}, "mean_difference": 0.055, "mean_absolute_difference_as_percent_of_the_mean_size": 15.5, "mean_absolute_difference_in_changes_between_members_as_percent_of_their_mean_size": null}}}]}